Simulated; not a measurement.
{"formula": "Mo3Si", "space_group": "Pm-3n", "property": "relaxed structure and ground state", "method": {"name": "PBE+D3", "program": "dft", "in_general": "The crystal is relaxed with density functional theory in a plane-wave PAW code, using PBE+D3, with spin. That is PBE, a GGA functional, with the D3(BJ) correction for dispersion forces. DFT starts from a learned potential's guess (PET-MAD or PET-OMat) where that lies near the starting structure, and from the starting structure too where the guess goes far. A few collinear magnetic orders are tried wherever a moment survives, and the relaxation keeps the starting symmetry unless such an order lowers it. All this is at 0 K, for perfectly ordered crystals, without zero-point energy, spin–orbit coupling or a Hubbard U."}, "structure": {"cell": {"a": 4.857}, "sites": [["Mo", "6c", 0.25, 0, 0.5], ["Si", "2a", 0, 0, 0]], "relaxed_in": "PBE+D3", "starting_structure": "a measured one from the Crystallography Open Database", "before_relaxation": {"space_group": "Pm-3n", "cell": {"a": 4.889}, "sites": [["Mo", "6c", 0.25, 0, 0.5], ["Si", "2a", 0, 0, 0]]}}, "values": {"volume_Å3_per_atom": 14.32, "density_g_per_cm3": 9.16, "formation_energy_eV_per_atom": -0.379, "band_gap_eV": 0.0, "magnetic_order": "none"}, "measured": ["Measured at an unlisted temperature: a = 4.889 Å (Dopovidi Akademii Nauk Ukrains'koi RSR, Seriya A: Fiziko-Tekhnichni ta Matematichni Nauki, page 553, 1970; COD 1539541). The relaxed volume is 1.9% smaller."], "notes_on_the_results": {"notes": ["Relaxed Mo₃Si: space group Pm-3n, 8 atoms in the primitive cell, 14.32 Å³ per atom, 9.16 g/cm³", "Neighbours: Mo has 10 Mo (2 at 2.43 and 8 at 2.97 Å) and 4 Si at 2.72 Å. Si has 12 Mo at 2.72 Å [icosahedron].", "Formation energy: −0.379 eV per atom, from bcc Mo (space group Im-3m) and Si (space group Fd-3m).", "Magnetism: no moments. No lower state came from starting with parallel spins.", "Band gap (PBE+D3): none, so it is a metal. The density of states at the Fermi level, averaged over about 0.1 eV, is 0.45 per eV per atom."]}, "run_times": {"this_calculation": ["PBE+D3 single point, 5 runs (8 atoms): from 3 s (7×7×7 k-mesh, light settings) to 8 s (7×7×7 k-mesh, spin-polarised, light settings) on 4 vCPUs (Intel Xeon), summing to 27 s.", "PBE+D3 relaxation (8 atoms, 500 k-points, 5 steps): 7 s on 4 vCPUs (Intel Xeon).", "PBE+D3 single point with band energies (8 atoms, 500 k-points, bands at 85 k-points): 27 s on 4 vCPUs (Intel Xeon).", "s-dftd3, D3 dispersion energies at several volumes (8 atoms): 1 s on 4 vCPUs (AMD EPYC).", "Together these used 4.1 vCPU-minutes."]}}